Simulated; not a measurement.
{"formula": "Hg4BeSe5", "space_group": "I-4", "property": "point defect", "of": {"defect": "Al on Be's site"}, "method": {"name": "r²SCAN+rVV10 supercell at one k-point, searched from several starting structures in PBEsol, corrected for its size, and set against HSE06's band edges", "program": "VASP 6.6.1, with our DFT code for the band edges and the permittivity, and pydefect 0.10.1 for the correction"}, "notes": ["Charges from +1 to −1 were calculated, in a supercell of 50 atoms whose images lie 11.1 Å apart. There, at one mean-value k-point, away from Γ, VASP relaxed eight defect structures with PBEsol, and then, with r²SCAN+rVV10, the best at each charge that the defect held. A relaxation stops, often at its first step in the second functional, once it is predicted to gain under 4 meV more in the first or 8 meV in the second, and that gain is counted. One that runs out of steps may have up to 50 meV left. The size correction (after Kumagai and Oba) uses a static permittivity of 18.8 to 20.0 by axis, from our DFT code's perturbation theory with r²SCAN. That functional gives this crystal a direct gap of only 0.16 eV, so the permittivity is a rough one, from a coarse k-mesh that avoids the points of high symmetry.", "The remaining notes are on the crystal's structure and ground state.", "With spin–orbit coupling a gap in r²SCAN+rVV10 is usually too narrow, so it needn't be nearer the real one than the gap without."], "caution": "Some of these results are doubtful; see the notes after them.", "values": {"host_band_gap_eV": 0.62, "stable_charges": [1, 0], "transition_levels": [{"charges": "+1/0", "above_valence_band_eV": 0.62, "below_conduction_band_eV": 0.0, "kind": "shallow donor"}], "formation_energy_with_fermi_level_at_valence_band_top_eV": {"+1": -0.87, "0": -0.26}, "formation_energy_with_fermi_level_in_mid_gap_eV": -0.56, "growth_for_these_energies": {"favours_the_defect": "most", "chemical_potentials_from_elements_at_0_K_eV": {"Al": -1.83, "Be": -1.38}, "in_equilibrium_with": ["the phases into which the crystal would decompose, in its place", "elemental Hg", "solid BeSe from the Materials Project", "solid HgSe from the Materials Project", "solid HgAl₂Se₄ from the Materials Project"]}}, "structure": {"cell": {"a": 9.336, "c": 5.957}, "sites": [["Hg", "8g", 0.1011, 0.2874, 0.4983], ["Be", "2a", 0, 0, 0], ["Se", "2c", 0, 0.5, 0.25], ["Se", "8g", 0.0843, 0.8201, 0.789]], "relaxed_in": "r²SCAN+rVV10", "starting_structure": "a calculated one, made by putting other elements into a structure from the Materials Project or the Crystallography Open Database and relaxing it with the learned potential PET-OMat"}, "ground_state": {"method": "r²SCAN+rVV10", "program": "our DFT code", "energy_above_hull_meV_per_atom": 35, "magnetic_order": "none"}, "notes_on_the_results": {"notes": ["Its formation energy is below zero at every Fermi level, so either the crystal takes up this defect in bulk, or a competing phase that would limit it isn't listed.", "Aligned by the mean electrostatic potential, HSE06's valence-band top lies 0.24 eV below r²SCAN+rVV10's, and its conduction-band bottom 0.25 eV above r²SCAN+rVV10's, whose gap is 0.12 eV with the supercell's settings. Spin–orbit coupling is left out, and may narrow that gap by up to a few tenths of an eV. Unless it is said below, a deep level stays put while those edges move, so its depth changes by that edge's shift.", "The level (+1/0) is shallow: no deeper state of its electron was found by a search that began in PBEsol, and a hydrogen-like model with a calculated band mass of 0.061 free-electron masses binds it by under 0.01 eV.", "At a charge of +1, it has 4 Se at 2.40 Å, where Be had 4 Se at 2.24 Å.", "These energies put the crystal 35 meV per atom above its competing phases of other formulas, so it is taken as level with them, which narrows the chemical potentials' range or fixes them.", "At a charge of −1 the extra electrons spread widely from each of the search's usual starting structures that settled in PBEsol, whose conduction band lies too low. So three distorted starting structures were relaxed again at a k-point where that band lies 0.52 eV higher. None gave a settled structure with those electrons localised in the gap. A DX centre isn't ruled out.", "With so narrow a gap in r²SCAN the bands are far from parabolic, so the band mass is rough, and so is a shallow level's depth. Only the nearest neighbours are listed, so longer bonds may be left out.", "The remaining notes are on the crystal's structure and ground state.", "In r²SCAN+rVV10, a gap as narrow as this crystal's is often half the real one, or less."], "on_the_method": {"known_error": "Twenty donors' levels were 0.15 eV from measured ones on average, but the seven deeper than 0.1 eV were 0.4 off and the worst 1.4; formation energies were 0.5 eV off for Schottky and Frenkel pairs, nearly all in halides, and a like calculation of neutral oxygen vacancies was 0.8 eV off."}}, "run_times": {"this_property": ["Our DFT code, r²SCAN single point, 2 runs (10 atoms): 8 s (32 k-points) and 15 s (160 k-points) on 4 vCPUs (AMD EPYC).", "Our DFT code, r²SCAN single point with band energies (10 atoms, 96 k-points, bands at 91 k-points): 10 s on 16 vCPUs (AMD EPYC).", "Our DFT code, r²SCAN single point with band energies, 2 runs (10 atoms, 96 k-points, bands at 3 k-points): 10 s each on 4 vCPUs (AMD EPYC).", "Our DFT code, HSE06 single point (10 atoms, 81 k-points): 86 s on 16 vCPUs (Intel Xeon).", "Our DFT code, HSE06 single point with band energies (10 atoms, 81 k-points, bands at 3 k-points): 81 s on 16 vCPUs (AMD EPYC).", "Our DFT code, r²SCAN single point with band energies (10 atoms, 81 k-points, bands at 4 k-points): 15 s on 4 vCPUs (Intel Xeon 6975P-C).", "Our DFT code, r²SCAN DFPT permittivity and Born charges with their ground state (10 atoms, 45 k-points): 12 min on 4 vCPUs (Intel Xeon 6975P-C).", "Our DFT code, r²SCAN DFPT Γ-point phonons with their ground state (10 atoms, 45 k-points): 93 min on 4 vCPUs (AMD EPYC).", "pydefect, finite-size charge corrections, 7 runs: 2 s each on 4 vCPUs, summing to 14 s.", "Its runs, timed or not, include those on the perfect crystal, and any on an element, but not those behind its hull of competing phases."]}}